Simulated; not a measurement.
{"material": "amorphous Sm₀.₉Al₀.₁O₁.₅ on GaN", "family": "amorphous insulators on GaN and silicon carbide", "design": {"channel": "GaN", "host": "Sm", "guest": "Al", "share": 0.1, "nitrogen": 0}, "what": "one periodic stack of amorphous Sm₀.₉Al₀.₁O₁.₅ and GaN(0001), with two interfaces", "formula": "Al4Ga120Sm36H18N120O69", "method": "Quenched from the melt with the learned potential PET-MAD, and partly relaxed in r²SCAN (our DFT code) with the channel's inner planes held. The barriers use this stack's line-up, HSE06 edges for the channel, and dielectric-dependent PBE0 edges for the vibrating glass. The channel is two mirrored halves, whose backs are capped with hydrogen and face each other across a gap.", "check_against_measurements": {"summary": "Barriers for holes were compared with 18 photoemission values from three groups, mostly of simple oxides on GaN. A change of insulator within one group's values was 0.63 eV off, against 1.03 eV for predicting no change, but among the metal oxides alone it was hardly better than predicting no change. Barriers for electrons failed the same check (1.6 eV off, no better than no change), and oxynitrides, the interface's own dipole and the other properties are unchecked.", "properties": {"barrier for holes": {"bar": "missed, with an error in a change of 0.63 eV, where 0.5 was allowed and predicting no change gives 1.03", "least_change_taken_as_resolved": "0.65 eV"}}, "failed": {"barrier for electrons": "an error in a change of 1.63 eV, against a bar of 0.50 and 1.60 for predicting no change"}}, "known_limit": "Against 12 measured cases on GaN and SiC, ten of this method's conduction edges were within about 0.8 eV, as often high as low. MgO's was about 3 eV too low, and that of an oxide of Al and Ti 1.5 eV too high. So a change in the barrier for electrons between insulators was no better than predicting none. Where our DFT code holds a lanthanide's 4f shell in the core, it uses pslibrary's PAW files with an added f projector. That projector was set by agreement with VASP, so a repeat in VASP isn't wholly independent.", "caveats": ["The learned potential treated Sm as Y. DFT has Sm with its 4f shell in the core, so the edges leave out any 4f levels.", "By our own rule, a cell is partly crystallised if its cations' strongest Bragg peak is over half a perfect crystal's. Glassy ones have 0.15 to 0.4 of it, and some lie between.", "The hybrid's gaps of these glasses can miss those of real films by about 2 eV either way. Silica's is 9.9 eV against a measured 8.9 (Afanas'ev and Stesmans, 2000), and MgO's barriers on GaN are 2.3 eV for holes and 0.1 for electrons, against a measured 1.2 and 2.8 (Supardan and colleagues, 2019)."], "quench_ps": 13.8, "partly_crystallised": false, "strongest_bragg_peak_of_the_cations": 0.292, "barriers_ev": {"electrons": 1.204, "holes": 0.976}, "r2scan_gap_at_one_k_point_ev": 1.624, "largest_force_left_ev_angstrom": 0.325, "structure_from_learned_potential": {"lattice_angstrom": [[9.567, 5.524, 0.0], [-9.567, 5.524, 0.0], [0.0, 0.0, 45.8]], "sites_fractional": [["Ga", 0.9981, 0.4991, 0.6106], ["Ga", 0.1663, 0.835, 0.6103], ["Ga", 0.005, 0.0024, 0.6143], ["Ga", 0.1674, 0.3366, 0.6153], ["Ga", 0.334, 0.6674, 0.6042], ["Ga", 0.3338, 0.1714, 0.6131], ["Ga", 0.5027, 0.5024, 0.6138], ["Ga", 0.6725, 0.8396, 0.6139], ["Ga", 0.4994, 0.0013, 0.6134], ["Ga", 0.6671, 0.3382, 0.6118], ["Ga", 0.8366, 0.6692, 0.6089], ["Ga", 0.8403, 0.1703, 0.6135], ["N", 0.1672, 0.6673, 0.5972], ["N", 0.3348, 0.0027, 0.5988], ["N", 0.1685, 0.1729, 0.5993], ["N", 0.3355, 0.5007, 0.5987], ["N", 0.5027, 0.8358, 0.5989], ["N", 0.4998, 0.337, 0.5982], ["N", 0.6668, 0.6702, 0.599], ["N", 0.8367, 0.0031, 0.5991], ["N", 0.6688, 0.1673, 0.5998], ["N", 0.8334, 0.4999, 0.5967], ["N", 0.003, 0.8377, 0.5969], ["N", 0.0033, 0.3355, 0.5984], ["Ga", 0.165, 0.6666, 0.5544], ["Ga", 0.334, 0.0012, 0.556], ["Ga", 0.1666, 0.1672, 0.5567], ["Ga", 0.3333, 0.4971, 0.5554], ["Ga", 0.5029, 0.836, 0.5553], ["Ga", 0.4998, 0.3336, 0.556], ["Ga", 0.6659, 0.667, 0.5561], ["Ga", 0.8345, 0.0007, 0.5565], ["Ga", 0.6677, 0.1671, 0.5566], ["Ga", 0.8328, 0.4994, 0.5549], ["Ga", 0.0004, 0.835, 0.5552], ["Ga", 0.0006, 0.3328, 0.5561], ["N", 0.0, 0.5, 0.5419], ["N", 0.1667, 0.8333, 0.5419], ["N", 0.0, 0.0, 0.5419], ["N", 0.1667, 0.3333, 0.5419], ["N", 0.3333, 0.6667, 0.5419], ["N", 0.3333, 0.1667, 0.5419], ["N", 0.5, 0.5, 0.5419], ["N", 0.6667, 0.8333, 0.5419], ["N", 0.5, 0.0, 0.5419], ["N", 0.6667, 0.3333, 0.5419], ["N", 0.8333, 0.6667, 0.5419], ["N", 0.8333, 0.1667, 0.5419], ["Ga", 0.0, 0.5, 0.4992], ["Ga", 0.1667, 0.8333, 0.4992], ["Ga", 0.0, 0.0, 0.4992], ["Ga", 0.1667, 0.3333, 0.4992], ["Ga", 0.3333, 0.6667, 0.4992], ["Ga", 0.3333, 0.1667, 0.4992], ["Ga", 0.5, 0.5, 0.4992], ["Ga", 0.6667, 0.8333, 0.4992], ["Ga", 0.5, 0.0, 0.4992], ["Ga", 0.6667, 0.3333, 0.4992], ["Ga", 0.8333, 0.6667, 0.4992], ["Ga", 0.8333, 0.1667, 0.4992], ["N", 0.1667, 0.6667, 0.4852], ["N", 0.3333, 1.0, 0.4852], ["N", 0.1667, 0.1667, 0.4852], ["N", 0.3333, 0.5, 0.4852], ["N", 0.5, 0.8333, 0.4852], ["N", 0.5, 0.3333, 0.4852], ["N", 0.6667, 0.6667, 0.4852], ["N", 0.8333, 1.0, 0.4852], ["N", 0.6667, 0.1667, 0.4852], ["N", 0.8333, 0.5, 0.4852], ["N", 0.0, 0.8333, 0.4852], ["N", 1.0, 0.3333, 0.4852], ["Ga", 0.1667, 0.6667, 0.4425], ["Ga", 0.3333, 1.0, 0.4425], ["Ga", 0.1667, 0.1667, 0.4425], ["Ga", 0.3333, 0.5, 0.4425], ["Ga", 0.5, 0.8333, 0.4425], ["Ga", 0.5, 0.3333, 0.4425], ["Ga", 0.6667, 0.6667, 0.4425], ["Ga", 0.8333, 1.0, 0.4425], ["Ga", 0.6667, 0.1667, 0.4425], ["Ga", 0.8333, 0.5, 0.4425], ["Ga", 0.0, 0.8333, 0.4425], ["Ga", 1.0, 0.3333, 0.4425], ["N", 0.0, 0.5, 0.4285], ["N", 0.1667, 0.8333, 0.4285], ["N", 0.0, 0.0, 0.4285], ["N", 0.1667, 0.3333, 0.4285], ["N", 0.3333, 0.6667, 0.4285], ["N", 0.3333, 0.1667, 0.4285], ["N", 0.5, 0.5, 0.4285], ["N", 0.6667, 0.8333, 0.4285], ["N", 0.5, 0.0, 0.4285], ["N", 0.6667, 0.3333, 0.4285], ["N", 0.8333, 0.6667, 0.4285], ["N", 0.8333, 0.1667, 0.4285], ["Ga", 0.0, 0.5, 0.3858], ["Ga", 0.1667, 0.8333, 0.3858], ["Ga", 0.0, 0.0, 0.3858], ["Ga", 0.1667, 0.3333, 0.3858], ["Ga", 0.3333, 0.6667, 0.3858], ["Ga", 0.3333, 0.1667, 0.3858], ["Ga", 0.5, 0.5, 0.3858], ["Ga", 0.6667, 0.8333, 0.3858], ["Ga", 0.5, 0.0, 0.3858], ["Ga", 0.6667, 0.3333, 0.3858], ["Ga", 0.8333, 0.6667, 0.3858], ["Ga", 0.8333, 0.1667, 0.3858], ["N", 0.1667, 0.6667, 0.3718], ["N", 0.3333, 1.0, 0.3718], ["N", 0.1667, 0.1667, 0.3718], ["N", 0.3333, 0.5, 0.3718], ["N", 0.5, 0.8333, 0.3718], ["N", 0.5, 0.3333, 0.3718], ["N", 0.6667, 0.6667, 0.3718], ["N", 0.8333, 1.0, 0.3718], ["N", 0.6667, 0.1667, 0.3718], ["N", 0.8333, 0.5, 0.3718], ["N", 0.0, 0.8333, 0.3718], ["N", 1.0, 0.3333, 0.3718], ["H", 0.3333, 1.0, 0.3495], ["H", 0.1667, 0.1667, 0.3495], ["H", 0.3333, 0.5, 0.3495], ["H", 0.5, 0.8333, 0.3495], ["H", 0.6667, 0.6667, 0.3495], ["H", 0.6667, 0.1667, 0.3495], ["H", 0.8333, 0.5, 0.3495], ["H", 0.0, 0.8333, 0.3495], ["H", 1.0, 0.3333, 0.3495], ["Ga", 0.9997, 0.5017, 0.9986], ["Ga", 0.1678, 0.8346, 0.0007], ["Ga", 0.9984, 0.0004, 0.998], ["Ga", 0.1726, 0.3411, 0.9951], ["Ga", 0.3295, 0.6712, 0.001], ["Ga", 0.329, 0.1655, 0.9955], ["Ga", 0.5049, 0.4935, 0.0019], ["Ga", 0.6548, 0.8174, 0.0009], ["Ga", 0.4981, 0.9986, 0.9997], ["Ga", 0.6678, 0.3312, 0.9986], ["Ga", 0.8361, 0.6703, 0.0029], ["Ga", 0.8366, 0.1668, 0.0003], ["N", 0.1617, 0.6662, 0.0149], ["N", 0.3332, 0.003, 0.013], ["N", 0.1652, 0.17, 0.0111], ["N", 0.3371, 0.5027, 0.0126], ["N", 0.4972, 0.8341, 0.0151], ["N", 0.4975, 0.3228, 0.0137], ["N", 0.6666, 0.6617, 0.0161], ["N", 0.8282, 0.9925, 0.0125], ["N", 0.6682, 0.1659, 0.0135], ["N", 0.8321, 0.4986, 0.0136], ["N", 0.003, 0.8391, 0.0147], ["N", 0.0052, 0.3362, 0.0124], ["Ga", 0.1656, 0.6665, 0.0569], ["Ga", 0.3336, 0.0013, 0.0559], ["Ga", 0.1671, 0.1677, 0.055], ["Ga", 0.3331, 0.4997, 0.0559], ["Ga", 0.4996, 0.8338, 0.0571], ["Ga", 0.4994, 0.3306, 0.0562], ["Ga", 0.6665, 0.6662, 0.0578], ["Ga", 0.833, 0.9987, 0.0559], ["Ga", 0.6668, 0.1667, 0.0562], ["Ga", 0.8332, 0.499, 0.0564], ["Ga", 0.0011, 0.8351, 0.0569], ["Ga", 0.0019, 0.3343, 0.0557], ["N", 0.0, 0.5, 0.0707], ["N", 0.1667, 0.8333, 0.0707], ["N", 0.0, 0.0, 0.0707], ["N", 0.1667, 0.3333, 0.0707], ["N", 0.3333, 0.6667, 0.0707], ["N", 0.3333, 0.1667, 0.0707], ["N", 0.5, 0.5, 0.0707], ["N", 0.6667, 0.8333, 0.0707], ["N", 0.5, 0.0, 0.0707], ["N", 0.6667, 0.3333, 0.0707], ["N", 0.8333, 0.6667, 0.0707], ["N", 0.8333, 0.1667, 0.0707], ["Ga", 0.0, 0.5, 0.1134], ["Ga", 0.1667, 0.8333, 0.1134], ["Ga", 0.0, 0.0, 0.1134], ["Ga", 0.1667, 0.3333, 0.1134], ["Ga", 0.3333, 0.6667, 0.1134], ["Ga", 0.3333, 0.1667, 0.1134], ["Ga", 0.5, 0.5, 0.1134], ["Ga", 0.6667, 0.8333, 0.1134], ["Ga", 0.5, 0.0, 0.1134], ["Ga", 0.6667, 0.3333, 0.1134], ["Ga", 0.8333, 0.6667, 0.1134], ["Ga", 0.8333, 0.1667, 0.1134], ["N", 0.1667, 0.6667, 0.1274], ["N", 0.3333, 1.0, 0.1274], ["N", 0.1667, 0.1667, 0.1274], ["N", 0.3333, 0.5, 0.1274], ["N", 0.5, 0.8333, 0.1274], ["N", 0.5, 0.3333, 0.1274], ["N", 0.6667, 0.6667, 0.1274], ["N", 0.8333, 1.0, 0.1274], ["N", 0.6667, 0.1667, 0.1274], ["N", 0.8333, 0.5, 0.1274], ["N", 0.0, 0.8333, 0.1274], ["N", 1.0, 0.3333, 0.1274], ["Ga", 0.1667, 0.6667, 0.1701], ["Ga", 0.3333, 1.0, 0.1701], ["Ga", 0.1667, 0.1667, 0.1701], ["Ga", 0.3333, 0.5, 0.1701], ["Ga", 0.5, 0.8333, 0.1701], ["Ga", 0.5, 0.3333, 0.1701], ["Ga", 0.6667, 0.6667, 0.1701], ["Ga", 0.8333, 1.0, 0.1701], ["Ga", 0.6667, 0.1667, 0.1701], ["Ga", 0.8333, 0.5, 0.1701], ["Ga", 0.0, 0.8333, 0.1701], ["Ga", 1.0, 0.3333, 0.1701], ["N", 0.0, 0.5, 0.1841], ["N", 0.1667, 0.8333, 0.1841], ["N", 0.0, 0.0, 0.1841], ["N", 0.1667, 0.3333, 0.1841], ["N", 0.3333, 0.6667, 0.1841], ["N", 0.3333, 0.1667, 0.1841], ["N", 0.5, 0.5, 0.1841], ["N", 0.6667, 0.8333, 0.1841], ["N", 0.5, 0.0, 0.1841], ["N", 0.6667, 0.3333, 0.1841], ["N", 0.8333, 0.6667, 0.1841], ["N", 0.8333, 0.1667, 0.1841], ["Ga", 0.0, 0.5, 0.2268], ["Ga", 0.1667, 0.8333, 0.2268], ["Ga", 0.0, 0.0, 0.2268], ["Ga", 0.1667, 0.3333, 0.2268], ["Ga", 0.3333, 0.6667, 0.2268], ["Ga", 0.3333, 0.1667, 0.2268], ["Ga", 0.5, 0.5, 0.2268], ["Ga", 0.6667, 0.8333, 0.2268], ["Ga", 0.5, 0.0, 0.2268], ["Ga", 0.6667, 0.3333, 0.2268], ["Ga", 0.8333, 0.6667, 0.2268], ["Ga", 0.8333, 0.1667, 0.2268], ["N", 0.1667, 0.6667, 0.2408], ["N", 0.3333, 1.0, 0.2408], ["N", 0.1667, 0.1667, 0.2408], ["N", 0.3333, 0.5, 0.2408], ["N", 0.5, 0.8333, 0.2408], ["N", 0.5, 0.3333, 0.2408], ["N", 0.6667, 0.6667, 0.2408], ["N", 0.8333, 1.0, 0.2408], ["N", 0.6667, 0.1667, 0.2408], ["N", 0.8333, 0.5, 0.2408], ["N", 0.0, 0.8333, 0.2408], ["N", 1.0, 0.3333, 0.2408], ["H", 0.3333, 1.0, 0.2631], ["H", 0.1667, 0.1667, 0.2631], ["H", 0.3333, 0.5, 0.2631], ["H", 0.5, 0.8333, 0.2631], ["H", 0.6667, 0.6667, 0.2631], ["H", 0.6667, 0.1667, 0.2631], ["H", 0.8333, 0.5, 0.2631], ["H", 0.0, 0.8333, 0.2631], ["H", 1.0, 0.3333, 0.2631], ["O", 0.672, 0.5098, 0.707], ["Sm", 0.1677, 0.4382, 0.884], ["O", 0.7019, 0.0405, 0.7066], ["Sm", 0.4987, 0.3307, 0.6824], ["O", 0.6347, 0.3733, 0.8393], ["Sm", 0.7121, 0.6907, 0.6779], ["O", 0.7103, 0.4116, 0.8982], ["O", 0.7345, 0.8087, 0.7931], ["O", 0.3378, 0.6374, 0.901], ["O", 0.9939, 0.2401, 0.9038], ["O", 0.6756, 0.1284, 0.9075], ["O", 0.1776, 0.378, 0.6543], ["Sm", 0.9744, 0.5797, 0.7886], ["O", 0.4965, 0.0695, 0.8189], ["O", 0.3402, 0.1711, 0.6529], ["O", 0.9121, 0.6278, 0.8312], ["Sm", 0.9674, 0.2802, 0.8113], ["Sm", 0.5264, 0.8566, 0.6889], ["O", 0.8346, 0.3506, 0.7864], ["O", 0.8541, 0.6689, 0.6484], ["O", 0.5013, 0.9991, 0.9591], ["Sm", 0.004, 0.8322, 0.7379], ["O", 0.1925, 0.2747, 0.798], ["O", 0.6099, 0.9307, 0.8483], ["O", 0.8265, 0.3616, 0.71], ["Sm", 0.5026, 0.3856, 0.8757], ["O", 0.1315, 0.4408, 0.8387], ["O", 0.0029, 0.2199, 0.7158], ["Sm", 0.5635, 0.731, 0.8758], ["O", 0.0335, 0.0293, 0.883], ["O", 0.3522, 0.1285, 0.7757], ["O", 0.3494, 0.8503, 0.7107], ["O", 0.8603, 0.1892, 0.6541], ["Sm", 0.816, 0.203, 0.7444], ["Sm", 0.2112, 0.1879, 0.7543], ["Sm", 0.6764, 0.1824, 0.6753], ["O", 0.3207, 0.163, 0.9542], ["O", 0.6798, 0.3332, 0.9571], ["Sm", 0.5642, 0.5638, 0.7461], ["O", 0.8521, 0.6017, 0.7531], ["Al", 0.8285, 0.5199, 0.7191], ["Sm", 0.7024, 0.5356, 0.9358], ["O", 0.4083, 0.8604, 0.7765], ["O", 0.5245, 0.4789, 0.9625], ["O", 0.0152, 0.5042, 0.8964], ["O", 0.1996, 0.5449, 0.7072], ["Sm", 0.3345, 0.4824, 0.6894], ["O", 0.2703, 0.3032, 0.8809], ["Sm", 0.6731, 0.9712, 0.9417], ["Sm", 0.5852, 0.1207, 0.8635], ["Sm", 0.975, 0.8181, 0.8686], ["O", 0.657, 0.3389, 0.6515], ["O", 0.5553, 0.5606, 0.9053], ["Sm", 0.3079, 0.4952, 0.8067], ["O", 0.6756, 0.8482, 0.6543], ["O", 0.4919, 0.149, 0.7012], ["O", 0.9935, 0.5047, 0.958], ["Al", 0.0026, 0.8313, 0.9469], ["O", 0.8472, 0.8449, 0.7094], ["O", 0.1557, 0.9467, 0.8378], ["O", 0.0073, 0.9897, 0.9558], ["O", 0.1538, 0.8088, 0.6503], ["Sm", 0.8515, 0.4497, 0.8624], ["O", 0.829, 0.0862, 0.7814], ["O", 0.7152, 0.8927, 0.9031], ["O", 0.8174, 0.2407, 0.8485], ["O", 0.0143, 0.001, 0.6532], ["Sm", 0.9021, 0.0387, 0.6861], ["O", 0.6121, 0.1307, 0.7619], ["Sm", 0.1533, 0.6697, 0.9317], ["O", 0.14, 0.781, 0.768], ["O", 0.023, 0.9899, 0.7704], ["Sm", 0.6037, 0.9541, 0.8], ["Sm", 0.6915, 0.6195, 0.8198], ["O", 0.9753, 0.6593, 0.7011], ["Sm", 0.8675, 0.3228, 0.9297], ["O", 0.151, 0.8306, 0.9604], ["Al", 0.9982, 0.667, 0.6637], ["Sm", 0.4158, 0.5758, 0.9426], ["Sm", 0.8463, 0.0606, 0.875], ["Sm", 0.2832, 0.9852, 0.6789], ["O", 0.4376, 0.1636, 0.8868], ["O", 0.7646, 0.7557, 0.8573], ["O", 0.8435, 0.1606, 0.9602], ["Sm", 0.143, 0.1737, 0.9273], ["O", 0.8502, 0.6996, 0.963], ["O", 0.5763, 0.4588, 0.7834], ["O", 0.4939, 0.9876, 0.6538], ["O", 0.2047, 0.3615, 0.954], ["Sm", 0.0201, 0.3893, 0.6843], ["Al", 0.8906, 0.9733, 0.7943], ["Sm", 0.5955, 0.2758, 0.7946], ["O", 0.9507, 0.0705, 0.8285], ["O", 0.3781, 0.363, 0.7212], ["Sm", 0.4978, 0.1605, 0.9336], ["O", 0.4063, 0.5964, 0.7654], ["O", 0.5021, 0.5081, 0.6543], ["Sm", 0.1651, 0.1432, 0.8459], ["O", 0.3043, 0.6713, 0.9615], ["O", 0.9977, 0.5183, 0.6503], ["O", 0.4821, 0.5531, 0.8398], ["O", 0.5234, 0.6701, 0.7044], ["Sm", 0.2678, 0.6709, 0.7488], ["O", 0.1275, 0.5118, 0.7812], ["Sm", 0.4135, 0.0243, 0.7415], ["O", 0.6035, 0.7706, 0.9622], ["O", 0.2, 0.0166, 0.7205], ["O", 0.0014, 0.7601, 0.912], ["Sm", 0.2779, 0.9386, 0.8028]]}, "structure_after_r2scan": {"lattice_angstrom": [[9.567, 5.524, 0.0], [-9.567, 5.524, 0.0], [0.0, 0.0, 45.8]], "sites_fractional": [["Ga", 0.9972, 0.4959, 0.6102], ["Ga", 0.165, 0.8289, 0.6106], ["Ga", 0.0078, 0.9983, 0.6152], ["Ga", 0.1662, 0.3335, 0.6142], ["Ga", 0.3338, 0.6647, 0.6039], ["Ga", 0.3339, 0.1709, 0.612], ["Ga", 0.5022, 0.5004, 0.613], ["Ga", 0.6725, 0.8375, 0.6138], ["Ga", 0.4961, 0.9968, 0.6117], ["Ga", 0.668, 0.3389, 0.6117], ["Ga", 0.8377, 0.6673, 0.6085], ["Ga", 0.8425, 0.1663, 0.6129], ["N", 0.1666, 0.6634, 0.5969], ["N", 0.3313, 0.9995, 0.5984], ["N", 0.1661, 0.1689, 0.5989], ["N", 0.3348, 0.498, 0.5982], ["N", 0.503, 0.8326, 0.5982], ["N", 0.5007, 0.3356, 0.5976], ["N", 0.6678, 0.6687, 0.5988], ["N", 0.8397, 0.9995, 0.5993], ["N", 0.6696, 0.166, 0.6002], ["N", 0.8338, 0.4986, 0.5962], ["N", 0.0041, 0.8355, 0.5969], ["N", 0.0021, 0.3331, 0.5978], ["Ga", 0.1649, 0.6664, 0.5543], ["Ga", 0.3329, 0.0006, 0.5559], ["Ga", 0.1657, 0.1664, 0.5566], ["Ga", 0.3332, 0.4968, 0.5552], ["Ga", 0.5028, 0.8353, 0.555], ["Ga", 0.5, 0.3335, 0.5557], ["Ga", 0.6662, 0.667, 0.5561], ["Ga", 0.8352, 0.0001, 0.5567], ["Ga", 0.6681, 0.1674, 0.5567], ["Ga", 0.8328, 0.4993, 0.5547], ["Ga", 0.0007, 0.8351, 0.5552], ["Ga", 0.0004, 0.3327, 0.5558], ["N", 0.0, 0.5, 0.5419], ["N", 0.1667, 0.8333, 0.5419], ["N", 0.0, 0.0, 0.5419], ["N", 0.1667, 0.3333, 0.5419], ["N", 0.3333, 0.6667, 0.5419], ["N", 0.3333, 0.1667, 0.5419], ["N", 0.5, 0.5, 0.5419], ["N", 0.6667, 0.8333, 0.5419], ["N", 0.5, 0.0, 0.5419], ["N", 0.6667, 0.3333, 0.5419], ["N", 0.8333, 0.6667, 0.5419], ["N", 0.8333, 0.1667, 0.5419], ["Ga", 0.0, 0.5, 0.4992], ["Ga", 0.1667, 0.8333, 0.4992], ["Ga", 0.0, 0.0, 0.4992], ["Ga", 0.1667, 0.3333, 0.4992], ["Ga", 0.3333, 0.6667, 0.4992], ["Ga", 0.3333, 0.1667, 0.4992], ["Ga", 0.5, 0.5, 0.4992], ["Ga", 0.6667, 0.8333, 0.4992], ["Ga", 0.5, 0.0, 0.4992], ["Ga", 0.6667, 0.3333, 0.4992], ["Ga", 0.8333, 0.6667, 0.4992], ["Ga", 0.8333, 0.1667, 0.4992], ["N", 0.1667, 0.6667, 0.4852], ["N", 0.3333, 1.0, 0.4852], ["N", 0.1667, 0.1667, 0.4852], ["N", 0.3333, 0.5, 0.4852], ["N", 0.5, 0.8333, 0.4852], ["N", 0.5, 0.3333, 0.4852], ["N", 0.6667, 0.6667, 0.4852], ["N", 0.8333, 1.0, 0.4852], ["N", 0.6667, 0.1667, 0.4852], ["N", 0.8333, 0.5, 0.4852], ["N", 0.0, 0.8333, 0.4852], ["N", 1.0, 0.3333, 0.4852], ["Ga", 0.1667, 0.6667, 0.4425], ["Ga", 0.3333, 1.0, 0.4425], ["Ga", 0.1667, 0.1667, 0.4425], ["Ga", 0.3333, 0.5, 0.4425], ["Ga", 0.5, 0.8333, 0.4425], ["Ga", 0.5, 0.3333, 0.4425], ["Ga", 0.6667, 0.6667, 0.4425], ["Ga", 0.8333, 1.0, 0.4425], ["Ga", 0.6667, 0.1667, 0.4425], ["Ga", 0.8333, 0.5, 0.4425], ["Ga", 0.0, 0.8333, 0.4425], ["Ga", 1.0, 0.3333, 0.4425], ["N", 0.0, 0.5, 0.4285], ["N", 0.1667, 0.8333, 0.4285], ["N", 0.0, 0.0, 0.4285], ["N", 0.1667, 0.3333, 0.4285], ["N", 0.3333, 0.6667, 0.4285], ["N", 0.3333, 0.1667, 0.4285], ["N", 0.5, 0.5, 0.4285], ["N", 0.6667, 0.8333, 0.4285], ["N", 0.5, 0.0, 0.4285], ["N", 0.6667, 0.3333, 0.4285], ["N", 0.8333, 0.6667, 0.4285], ["N", 0.8333, 0.1667, 0.4285], ["Ga", 0.0, 0.5, 0.3858], ["Ga", 0.1667, 0.8333, 0.3858], ["Ga", 0.0, 0.0, 0.3858], ["Ga", 0.1667, 0.3333, 0.3858], ["Ga", 0.3333, 0.6667, 0.3858], ["Ga", 0.3333, 0.1667, 0.3858], ["Ga", 0.5, 0.5, 0.3858], ["Ga", 0.6667, 0.8333, 0.3858], ["Ga", 0.5, 0.0, 0.3858], ["Ga", 0.6667, 0.3333, 0.3858], ["Ga", 0.8333, 0.6667, 0.3858], ["Ga", 0.8333, 0.1667, 0.3858], ["N", 0.1667, 0.6667, 0.3718], ["N", 0.3333, 1.0, 0.3718], ["N", 0.1667, 0.1667, 0.3718], ["N", 0.3333, 0.5, 0.3718], ["N", 0.5, 0.8333, 0.3718], ["N", 0.5, 0.3333, 0.3718], ["N", 0.6667, 0.6667, 0.3718], ["N", 0.8333, 1.0, 0.3718], ["N", 0.6667, 0.1667, 0.3718], ["N", 0.8333, 0.5, 0.3718], ["N", 0.0, 0.8333, 0.3718], ["N", 1.0, 0.3333, 0.3718], ["H", 0.3333, 1.0, 0.3495], ["H", 0.1667, 0.1667, 0.3495], ["H", 0.3333, 0.5, 0.3495], ["H", 0.5, 0.8333, 0.3495], ["H", 0.6667, 0.6667, 0.3495], ["H", 0.6667, 0.1667, 0.3495], ["H", 0.8333, 0.5, 0.3495], ["H", 0.0, 0.8333, 0.3495], ["H", 1.0, 0.3333, 0.3495], ["Ga", 0.9984, 0.5024, 0.9994], ["Ga", 0.1667, 0.8357, 0.0014], ["Ga", 0.9958, 0.9995, 0.9997], ["Ga", 0.1702, 0.3408, 0.9973], ["Ga", 0.3299, 0.6722, 0.0018], ["Ga", 0.3271, 0.1658, 0.9972], ["Ga", 0.5057, 0.4936, 0.0024], ["Ga", 0.6533, 0.8153, 0.0025], ["Ga", 0.4969, 0.9997, 0.0008], ["Ga", 0.6665, 0.3311, 0.9995], ["Ga", 0.8344, 0.6696, 0.0055], ["Ga", 0.837, 0.1677, 0.001], ["N", 0.1611, 0.6672, 0.0152], ["N", 0.332, 0.0032, 0.0138], ["N", 0.163, 0.1695, 0.0124], ["N", 0.3378, 0.5036, 0.0132], ["N", 0.4967, 0.8353, 0.0158], ["N", 0.4966, 0.3225, 0.0145], ["N", 0.6645, 0.6603, 0.0175], ["N", 0.8259, 0.9921, 0.0133], ["N", 0.6684, 0.1663, 0.014], ["N", 0.8309, 0.4977, 0.0145], ["N", 0.0031, 0.8397, 0.0159], ["N", 0.0037, 0.3372, 0.0134], ["Ga", 0.1654, 0.6666, 0.0571], ["Ga", 0.3334, 0.0012, 0.0563], ["Ga", 0.1668, 0.1676, 0.0555], ["Ga", 0.3336, 0.5001, 0.0561], ["Ga", 0.4993, 0.834, 0.0574], ["Ga", 0.4994, 0.3308, 0.0566], ["Ga", 0.6658, 0.6659, 0.0586], ["Ga", 0.8326, 0.9988, 0.0563], ["Ga", 0.6668, 0.1667, 0.0564], ["Ga", 0.833, 0.4984, 0.0569], ["Ga", 0.0015, 0.8354, 0.0576], ["Ga", 0.0015, 0.3345, 0.0561], ["N", 0.0, 0.5, 0.0707], ["N", 0.1667, 0.8333, 0.0707], ["N", 0.0, 0.0, 0.0707], ["N", 0.1667, 0.3333, 0.0707], ["N", 0.3333, 0.6667, 0.0707], ["N", 0.3333, 0.1667, 0.0707], ["N", 0.5, 0.5, 0.0707], ["N", 0.6667, 0.8333, 0.0707], ["N", 0.5, 0.0, 0.0707], ["N", 0.6667, 0.3333, 0.0707], ["N", 0.8333, 0.6667, 0.0707], ["N", 0.8333, 0.1667, 0.0707], ["Ga", 0.0, 0.5, 0.1134], ["Ga", 0.1667, 0.8333, 0.1134], ["Ga", 0.0, 0.0, 0.1134], ["Ga", 0.1667, 0.3333, 0.1134], ["Ga", 0.3333, 0.6667, 0.1134], ["Ga", 0.3333, 0.1667, 0.1134], ["Ga", 0.5, 0.5, 0.1134], ["Ga", 0.6667, 0.8333, 0.1134], ["Ga", 0.5, 0.0, 0.1134], ["Ga", 0.6667, 0.3333, 0.1134], ["Ga", 0.8333, 0.6667, 0.1134], ["Ga", 0.8333, 0.1667, 0.1134], ["N", 0.1667, 0.6667, 0.1274], ["N", 0.3333, 1.0, 0.1274], ["N", 0.1667, 0.1667, 0.1274], ["N", 0.3333, 0.5, 0.1274], ["N", 0.5, 0.8333, 0.1274], ["N", 0.5, 0.3333, 0.1274], ["N", 0.6667, 0.6667, 0.1274], ["N", 0.8333, 1.0, 0.1274], ["N", 0.6667, 0.1667, 0.1274], ["N", 0.8333, 0.5, 0.1274], ["N", 0.0, 0.8333, 0.1274], ["N", 1.0, 0.3333, 0.1274], ["Ga", 0.1667, 0.6667, 0.1701], ["Ga", 0.3333, 1.0, 0.1701], ["Ga", 0.1667, 0.1667, 0.1701], ["Ga", 0.3333, 0.5, 0.1701], ["Ga", 0.5, 0.8333, 0.1701], ["Ga", 0.5, 0.3333, 0.1701], ["Ga", 0.6667, 0.6667, 0.1701], ["Ga", 0.8333, 1.0, 0.1701], ["Ga", 0.6667, 0.1667, 0.1701], ["Ga", 0.8333, 0.5, 0.1701], ["Ga", 0.0, 0.8333, 0.1701], ["Ga", 1.0, 0.3333, 0.1701], ["N", 0.0, 0.5, 0.1841], ["N", 0.1667, 0.8333, 0.1841], ["N", 0.0, 0.0, 0.1841], ["N", 0.1667, 0.3333, 0.1841], ["N", 0.3333, 0.6667, 0.1841], ["N", 0.3333, 0.1667, 0.1841], ["N", 0.5, 0.5, 0.1841], ["N", 0.6667, 0.8333, 0.1841], ["N", 0.5, 0.0, 0.1841], ["N", 0.6667, 0.3333, 0.1841], ["N", 0.8333, 0.6667, 0.1841], ["N", 0.8333, 0.1667, 0.1841], ["Ga", 0.0, 0.5, 0.2268], ["Ga", 0.1667, 0.8333, 0.2268], ["Ga", 0.0, 0.0, 0.2268], ["Ga", 0.1667, 0.3333, 0.2268], ["Ga", 0.3333, 0.6667, 0.2268], ["Ga", 0.3333, 0.1667, 0.2268], ["Ga", 0.5, 0.5, 0.2268], ["Ga", 0.6667, 0.8333, 0.2268], ["Ga", 0.5, 0.0, 0.2268], ["Ga", 0.6667, 0.3333, 0.2268], ["Ga", 0.8333, 0.6667, 0.2268], ["Ga", 0.8333, 0.1667, 0.2268], ["N", 0.1667, 0.6667, 0.2408], ["N", 0.3333, 1.0, 0.2408], ["N", 0.1667, 0.1667, 0.2408], ["N", 0.3333, 0.5, 0.2408], ["N", 0.5, 0.8333, 0.2408], ["N", 0.5, 0.3333, 0.2408], ["N", 0.6667, 0.6667, 0.2408], ["N", 0.8333, 1.0, 0.2408], ["N", 0.6667, 0.1667, 0.2408], ["N", 0.8333, 0.5, 0.2408], ["N", 0.0, 0.8333, 0.2408], ["N", 1.0, 0.3333, 0.2408], ["H", 0.3333, 1.0, 0.2631], ["H", 0.1667, 0.1667, 0.2631], ["H", 0.3333, 0.5, 0.2631], ["H", 0.5, 0.8333, 0.2631], ["H", 0.6667, 0.6667, 0.2631], ["H", 0.6667, 0.1667, 0.2631], ["H", 0.8333, 0.5, 0.2631], ["H", 0.0, 0.8333, 0.2631], ["H", 1.0, 0.3333, 0.2631], ["O", 0.664, 0.5067, 0.71], ["Sm", 0.1631, 0.4456, 0.8798], ["O", 0.6921, 0.0285, 0.7058], ["Sm", 0.4954, 0.3262, 0.6838], ["O", 0.6336, 0.3726, 0.8368], ["Sm", 0.7046, 0.6789, 0.6767], ["O", 0.6988, 0.387, 0.8977], ["O", 0.7705, 0.7806, 0.7852], ["O", 0.3289, 0.6405, 0.9011], ["O", 0.9885, 0.2422, 0.9015], ["O", 0.6614, 0.1118, 0.9075], ["O", 0.1681, 0.3667, 0.6529], ["Sm", 0.9844, 0.5511, 0.7923], ["O", 0.4793, 0.0728, 0.8165], ["O", 0.3348, 0.1792, 0.6513], ["O", 0.9075, 0.6235, 0.8323], ["Sm", 0.9705, 0.2579, 0.8111], ["Sm", 0.5029, 0.8442, 0.6876], ["O", 0.8283, 0.3254, 0.7863], ["O", 0.858, 0.6681, 0.6478], ["O", 0.497, 0.0004, 0.9605], ["Sm", 0.9787, 0.8083, 0.7429], ["O", 0.1875, 0.2614, 0.8038], ["O", 0.5815, 0.9153, 0.8467], ["O", 0.8109, 0.3471, 0.7102], ["Sm", 0.4995, 0.3857, 0.8755], ["O", 0.0794, 0.4622, 0.8363], ["O", 0.0058, 0.2048, 0.7177], ["Sm", 0.5445, 0.7271, 0.8751], ["O", 0.0325, 0.0208, 0.8864], ["O", 0.3492, 0.1427, 0.7733], ["O", 0.3226, 0.84, 0.7097], ["O", 0.8635, 0.1738, 0.6533], ["Sm", 0.811, 0.1885, 0.7447], ["Sm", 0.1878, 0.1855, 0.7525], ["Sm", 0.6691, 0.1696, 0.6711], ["O", 0.3139, 0.1634, 0.9565], ["O", 0.6787, 0.3302, 0.9585], ["Sm", 0.6141, 0.6316, 0.7486], ["O", 0.8292, 0.5626, 0.7568], ["Al", 0.8152, 0.5033, 0.7205], ["Sm", 0.7139, 0.5405, 0.9353], ["O", 0.3771, 0.8657, 0.7759], ["O", 0.5286, 0.4752, 0.9635], ["O", 0.0107, 0.5073, 0.8974], ["O", 0.1961, 0.5429, 0.705], ["Sm", 0.3281, 0.4683, 0.6888], ["O", 0.2656, 0.3086, 0.8849], ["Sm", 0.6716, 0.9657, 0.9436], ["Sm", 0.5665, 0.1091, 0.8623], ["Sm", 0.9646, 0.8021, 0.8702], ["O", 0.6617, 0.3479, 0.6512], ["O", 0.5585, 0.5613, 0.9058], ["Sm", 0.3412, 0.4889, 0.8015], ["O", 0.6783, 0.8491, 0.654], ["O", 0.4787, 0.1329, 0.6978], ["O", 0.9892, 0.5074, 0.9593], ["Al", 0.9913, 0.8294, 0.9493], ["O", 0.8148, 0.8237, 0.7148], ["O", 0.1638, 0.9272, 0.8442], ["O", 0.9959, 0.9866, 0.9582], ["O", 0.1495, 0.7906, 0.6502], ["Sm", 0.8549, 0.4322, 0.8601], ["O", 0.8264, 0.0541, 0.7806], ["O", 0.707, 0.8771, 0.9043], ["O", 0.8036, 0.2137, 0.8473], ["O", 0.0293, 0.9864, 0.6546], ["Sm", 0.8971, 0.0225, 0.6869], ["O", 0.601, 0.1136, 0.7615], ["Sm", 0.1541, 0.6757, 0.9317], ["O", 0.1175, 0.748, 0.768], ["O", 0.0488, 0.9728, 0.7791], ["Sm", 0.5766, 0.943, 0.7973], ["Sm", 0.696, 0.6072, 0.8201], ["O", 0.9585, 0.6443, 0.7017], ["Sm", 0.8619, 0.3213, 0.9293], ["O", 0.1456, 0.8371, 0.9613], ["Al", 0.992, 0.6538, 0.6642], ["Sm", 0.4092, 0.5665, 0.943], ["Sm", 0.8369, 0.0461, 0.8744], ["Sm", 0.2422, 0.9831, 0.6771], ["O", 0.4082, 0.1524, 0.8849], ["O", 0.759, 0.7663, 0.8542], ["O", 0.852, 0.1624, 0.9612], ["Sm", 0.1342, 0.1749, 0.9289], ["O", 0.8433, 0.7028, 0.9667], ["O", 0.5286, 0.4643, 0.7839], ["O", 0.4826, 0.9764, 0.6512], ["O", 0.1974, 0.3636, 0.957], ["Sm", 0.0109, 0.3775, 0.6843], ["Al", 0.8958, 0.9533, 0.796], ["Sm", 0.582, 0.2771, 0.7908], ["O", 0.9494, 0.045, 0.8301], ["O", 0.3487, 0.3317, 0.72], ["Sm", 0.4912, 0.1615, 0.9334], ["O", 0.4517, 0.6685, 0.7697], ["O", 0.5004, 0.51, 0.653], ["Sm", 0.1804, 0.1326, 0.851], ["O", 0.3044, 0.675, 0.9628], ["O", 0.9857, 0.505, 0.6498], ["O", 0.4723, 0.5409, 0.8422], ["O", 0.5138, 0.6635, 0.7056], ["Sm", 0.2647, 0.6687, 0.7476], ["O", 0.1371, 0.4774, 0.7766], ["Sm", 0.3976, 0.0229, 0.7395], ["O", 0.5956, 0.7601, 0.9648], ["O", 0.163, 0.0022, 0.7213], ["O", 0.9669, 0.7405, 0.9159], ["Sm", 0.2419, 0.9388, 0.8]]}, "definitions": "The barrier for holes is the channel's valence edge less the insulator's, and that for electrons is the insulator's conduction edge less the channel's. By our own rule, the glass's valence edge passes over one filled level for every 20 anions, which in oxides usually puts it 0.2 to 0.7 eV under the highest, and with nitrogen can put it further. Its conduction edge passes over up to as many empty levels that are spread over fewer than ten atoms.", "run_times": ["r²SCAN and HSE06 on the channel's crystal in our DFT code (4 atoms): 11 s on 16 vCPUs (Intel Xeon).", "melt, quench and vibrations of the glass with PET-MAD, 6 runs (100 atoms): 1,375 to 1,920 s each on 4 vCPUs (AMD EPYC).", "r²SCAN relaxation of the glass in our DFT code, 6 runs (100 atoms): 152 to 867 s each on 16 vCPUs (AMD EPYC).", "levels of the glass in our DFT code, once with HSE06 and twice with dielectric-dependent PBE0, 6 runs (100 atoms): 236 to 836 s each on 16 vCPUs (AMD EPYC, Intel Xeon).", "melt and quench of the insulator on the channel with PET-MAD, 10 runs (277 atoms): 708 to 2,020 s each on 16 vCPUs (AMD EPYC, Intel Xeon).", "r²SCAN relaxation of the stack in our DFT code, 10 runs (367 atoms): 465 to 1,003 s each on 16 vCPUs (AMD EPYC, Intel Xeon)."]}